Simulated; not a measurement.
{"formula": "Fe3Rh12Ir", "space_group": "P4/mmm", "property": "relaxed structure and formation energy", "method": {"name": "r²SCAN", "program": "dft", "known_error": "On magnetic metals in our tests, it missed measured formation enthalpies by 0.08 eV per atom and volumes by 2% on average. Its competing phases and elements may have used any of our builds. Put on one zero, their energies agreed within 0.13 meV per atom in nine of ten, but about one magnetic run in fifty ended in another state."}, "notes": ["A learned potential took the relaxation's first steps, and DFT finished it. No distortion of lower symmetry was looked for, except any that an order of spins or orbitals brings, so the crystal may be unstable against one.", "The values with spin–orbit coupling rest on a further run, with no atom moved and the spins started along c. All the others leave it out.", "The hull is built from a list of measured and predicted phases of these elements, in the same method. Most of those were relaxed by a learned potential and then loosely by DFT, which in a few left the potential's cell as it was.", "In our tests the cohesive energies of 22 transition metals missed by 0.4 eV per atom on average, and a compound carries its elements' errors in proportion.", "The states at the Fermi level are averaged over about 0.1 eV.", "A label such as Fe1 counts that element's sites, in the structure's order.", "The formation energy is relative to ferromagnetic bcc Fe, fcc Rh and fcc Ir.", "Our list of phases has no other structure of this formula, so none was compared.", "r²SCAN puts the magnetic metals Cr, Fe and Co too low in energy beside many of their compounds, so one that has been made can seem unstable, most of all where that element is among its competing phases. In our tests, the formation energies of CoSb, Co₂P, Zr₂Co, HfCo₂, FeGe, FeSi and Cr₃Si lay about 0.1 to 0.2 eV per atom above measured ones, but those of Pt's alloys with Cr or Fe (CrPt₃, FePt, FePt₃ and Fe₃Pt) lay about as far below.", "r²SCAN can give a metal moments that are too large, or that the real one lacks, and can choose the wrong order."], "caution": "Some of these results are doubtful; see the notes after them.", "structure": {"cell": {"a": 3.787, "c": 15.147}, "sites": [["Fe", "1a", 0, 0, 0], ["Fe", "2g", 0, 0, 0.2461], ["Rh", "1c", 0.5, 0.5, 0], ["Rh", "1d", 0.5, 0.5, 0.5], ["Rh", "2h", 0.5, 0.5, 0.2494], ["Rh", "4i", 0, 0.5, 0.1246], ["Rh", "4i", 0, 0.5, 0.3745], ["Ir", "1b", 0, 0, 0.5]], "relaxed_in": "r²SCAN", "before_relaxation": {"source": "a calculated one from the Alexandria database", "space_group": "P4/mmm", "cell": {"a": 3.819, "c": 15.224}, "sites": [["Fe", "1a", 0, 0, 0], ["Fe", "2g", 0, 0, 0.246], ["Rh", "1c", 0.5, 0.5, 0], ["Rh", "1d", 0.5, 0.5, 0.5], ["Rh", "2h", 0.5, 0.5, 0.2489], ["Rh", "4i", 0, 0.5, 0.1244], ["Rh", "4i", 0, 0.5, 0.3737], ["Ir", "1b", 0, 0, 0.5]]}}, "values": {"formation_energy_eV_per_atom": -0.08, "energy_above_hull_meV_per_atom": 22, "cohesive_energy_eV_per_atom": 5.48, "band_gap_eV": 0.0, "states_at_fermi_level_per_eV_per_atom": 0.88, "unenhanced_sommerfeld_coefficient_mJ_per_K2_per_mol_of_atoms": 2.08, "density_g_per_cm3": 12.19, "volume_Å3_per_atom": 13.58, "magnetic_order": "ferrimagnetic", "kind_of_order_is_decided_in_this_method": false, "net_moment_μB_per_formula_unit": 4.03, "formation_energy_with_spin_orbit_eV_per_atom": -0.082, "band_gap_with_spin_orbit_eV": 0.0, "states_at_fermi_level_with_spin_orbit_per_eV_per_atom": 0.91, "dimensions_of_bonding": 3, "is_polar": false, "nearest_neighbours_Å": {"Fe–Rh": 2.64, "Rh–Rh": 2.67, "Rh–Ir": 2.68}, "neighbours": {"Fe1 and Fe2": "12 Rh at 2.64 to 2.71 Å [cuboctahedron]", "Rh1, Rh3 and Rh4": "8 Rh at 2.67 to 2.68 Å and 4 Fe at 2.64 to 2.68 Å [cuboctahedron]", "Rh2": "4 Ir at 2.68 Å and 8 Rh at 2.68 Å [cuboctahedron]", "Rh5": "8 Rh at 2.68 Å, 2 Ir at 2.68 Å and 2 Fe at 2.71 Å [cuboctahedron]", "Ir": "12 Rh at 2.68 Å [cuboctahedron]"}, "shortest_distances_of_other_pairs_Å": {"Fe–Fe": 3.73, "Ir–Ir": 3.79, "Fe–Ir": 3.85}, "lowest_mixture_of_other_formulas": [{"formula": "FeRh6Ir", "space_group": "Fm-3m", "share_of_atoms": 0.5, "formation_energy_eV_per_atom": -0.083, "structure_is_by_analogy": true}, {"formula": "FeRh7", "space_group": "Fm-3m", "share_of_atoms": 0.333, "formation_energy_eV_per_atom": -0.065, "structure_is_from": "Alexandria"}, {"formula": "FeRh", "space_group": "Pm-3m", "share_of_atoms": 0.167, "formation_energy_eV_per_atom": -0.235, "structure_is_from": "the Materials Project"}], "energy_above_that_mixture_meV_per_atom": 22}, "notes_on_the_results": {"notes": ["The magnetic order is undecided, since most of the net moment is that of Fe spins, alone or in chains or layers, on which the other spins' couplings largely cancel, and no order was obtained that differs only in that these alternate."]}, "run_times": {"relaxation_and_ground_state": ["The learned potential PET-OMat, first guess at the structure, which DFT may not use (16 atoms): 9 s on 4 vCPUs (Intel Xeon).", "r²SCAN single point, 2 runs (16 atoms): 18 s (50 k-points, spin-polarised) and 20 s (256 k-points, light settings) on 4 vCPUs (Intel Xeon).", "r²SCAN single point, 22 runs (spin-polarised): from 8 s (16 atoms, 256 k-points, light settings) to 92 s (32 atoms, 128 k-points, light settings) on 16 vCPUs, summing to 12 min.", "r²SCAN relaxation, 4 runs (spin-polarised): from 13 s (16 atoms, 196 k-points, 4 steps) to 33 s (32 atoms, 98 k-points, 5 steps) on 16 vCPUs, summing to 95 s.", "r²SCAN single point with band energies (16 atoms, 1,296 k-points, bands at 111 k-points, spin-polarised): 62 s on 16 vCPUs (AMD EPYC).", "r²SCAN single point with density of states (16 atoms, 98 k-points, 784-point k-mesh for the density of states, spin-polarised): 24 s on 16 vCPUs (AMD EPYC).", "r²SCAN+SOC single point with density of states (16 atoms, 98 k-points, 784-point k-mesh for the density of states): 70 s on 16 vCPUs (AMD EPYC).", "Together these used 4.4 vCPU-hours."]}}